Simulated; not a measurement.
{"formula": "Cu2ZnO4", "space_group": "Fd-3m", "property": "Raman spectrum", "method": {"name": "harmonic modes at Γ, from force constants by displacements in r²SCAN", "program": "The DFT code, with our own scripts for the modes and their symmetries", "known_error": "In our tests on 11 magnets with a gap, ten of them with a U, half of 62 measured Raman lines were met within 1.2%, and nine in ten within 3.8%."}, "notes": ["Only a few kinds of bond are examined in naming a mode's motion, so it may also stretch others.", "Scattering by magnons is left out.", "The remaining notes are on the crystal's structure and ground state.", "A non-collinear magnetic order, of which none was calculated, may be lower.", "r²SCAN can choose the wrong magnetic order, or give one to a crystal that really has none."], "caution": "The crystal's structure or ground state is in some doubt; see the notes after the results.", "values": {"lines_allowed_by_symmetry": 5, "strongest_line_cm-1": null, "strongest_line_percent_of_area": null, "strongest_line_efficiency_1e-9_per_cm_per_sr": null, "total_efficiency_1e-9_per_cm_per_sr": null, "lines": [{"frequency_cm-1": 166, "symmetry": "T2g", "kinetic_energy_and_motion": "Zn 92%"}, {"frequency_cm-1": 370, "symmetry": "Eg", "kinetic_energy_and_motion": "O 100%; stretches Cu–O"}, {"frequency_cm-1": 452, "symmetry": "T2g", "kinetic_energy_and_motion": "O 94%; stretches Cu–O"}, {"frequency_cm-1": 561, "symmetry": "T2g", "kinetic_energy_and_motion": "O 97%"}, {"frequency_cm-1": 654, "symmetry": "A1g", "kinetic_energy_and_motion": "O 100%; stretches Zn–O and Cu–O"}], "optical_modes_by_where_symmetry_allows_them": {"Raman": "A1g + Eg + 3T2g", "infrared": "4T1u", "neither Raman nor infrared": "2A2u + 2Eu + T1g + 2T2u"}}, "structure": {"origin_choice": 2, "cell": {"a": 8.268}, "sites": [["Cu", "16c", 0, 0, 0], ["Zn", "8b", 0.375, 0.375, 0.375], ["O", "32e", 0.239, 0.239, 0.239]], "relaxed_in": "r²SCAN", "starting_structure": "a calculated one from the Materials Project"}, "ground_state": {"method": "r²SCAN", "program": "dft", "energy_above_hull_meV_per_atom": 0, "magnetic_order": "ferromagnetic"}, "notes_on_the_results": {"notes": ["The lines' areas aren't calculated. The DFT code gives a magnet's only in a GGA, and in PBEsol without a U this one has no gap, or almost none.", "A separate calculation of its harmonic spectrum, by frozen waves, found no imaginary mode at its own wavevectors.", "The remaining notes are on the crystal's structure and ground state.", "Without a U, the gap in r²SCAN of a compound with moments on an open d shell can be several times too narrow."]}, "run_times": {"this_property": ["r²SCAN finite-difference Γ-point phonons with their ground state (14 atoms, 6×6×6 k-mesh, spin-polarised): 46 s on 16 vCPUs (AMD EPYC).", "PBEsol single point (14 atoms, 4×4×4 k-mesh, spin-polarised): 10 s on 4 vCPUs (AMD EPYC).", "Together these used 13 vCPU-minutes."]}}